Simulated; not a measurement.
{"formula": "MgZnSe2", "space_group": "P3m1", "property": "band gap under pressure", "method": {"name": "r²SCAN, from cells of slightly less and more volume with the shape and atoms relaxed, at 0 K", "program": "dft", "known_error": "In our tests of r²SCAN on nine mostly stiff crystals without moments, the gap's dE/d ln V was on average 1.0 eV from the measured one and its dE/dP 7 meV per GPa, though a soft crystal's error per GPa can be many times that."}, "notes": ["The remaining notes are on the crystal's structure and ground state.", "The gap in r²SCAN is typically 20 to 30% too narrow, by our tests."], "caution": "Some of these results are doubtful; see the notes after them.", "structure": {"cell": {"a": 3.982, "c": 6.545}, "sites": [["Mg", "1a", 0, 0, 0], ["Zn", "1b", "1/3", "2/3", 0.4677], ["Se", "1b", "1/3", "2/3", 0.8312], ["Se", "1c", "2/3", "1/3", 0.311]], "relaxed_in": "r²SCAN", "starting_structure": "a calculated one from the Alexandria database"}, "values": {"gap_slope_with_pressure_meV_per_GPa": 47.1, "gap_slope_with_log_volume_eV": -2.45, "least_direct_gap_slope_with_log_volume_eV": -2.45, "hydrostatic_bulk_modulus_GPa": 52.0}, "ground_state": {"method": "r²SCAN", "program": "dft", "energy_above_hull_meV_per_atom": 95, "band_gap_eV": 1.95, "magnetic_order": "none"}, "notes_on_the_results": {"notes": ["With 2% less and more volume (steps of 0.02 in ln V), and the shape and atoms relaxed, the pressure changes by +1.09 and −0.99 GPa, which is a bulk modulus of 52.0 GPa. Each 1% of volume changes a by 0.34% and c by 0.32%.", "The r²SCAN gap changes by +45 meV when squeezed and by −53 meV when stretched, so dE/d ln V is −2.45 eV and dE/dP is 47.1 meV per GPa.", "The gap stays direct, so the least direct gap has nearly the same slope.", "In this method a strain lowers the structure's energy, so it is mechanically unstable, and these results are for it with its symmetry kept.", "The remaining notes are on the crystal's structure and ground state.", "Another structure of this formula, one from Alexandria in space group Pna2_1, lies 82 meV per atom below the crystal."]}, "run_times": {"this_property": ["r²SCAN relaxation in a fixed cell, 5 runs (4 atoms, 450 k-points): from 8 s (1 step) to 15 s (2 steps) on 4 vCPUs (AMD EPYC), summing to 64 s.", "r²SCAN single point with band energies, 3 runs (4 atoms, 144 k-points, bands at 51 k-points): 7 to 9 s each on 4 vCPUs (AMD EPYC), summing to 24 s.", "Together these used 5.9 vCPU-minutes."]}}